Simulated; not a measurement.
{"formula": "La4YAu5", "space_group": "P4/mmm", "property": "Bader charges", "method": {"name": "r²SCAN, with Bader's analysis of the density", "program": "our DFT code", "known_error": "In our tests on over 100 crystals, our DFT code's and VASP's mean charges of an element differed by 0.01 e in the median, and by about 0.3 e at most, in perchlorates, where our DFT code's match a calculation with all the electrons."}, "notes": ["Sites are numbered by element in the order of the structure's list, and are given only where an element's atoms differ by 0.05 e or more.", "A Bader charge is not an oxidation state: in a salt it's usually smaller, and in an alloy it also counts how the atoms share the space.", "Our own script averages the atoms' charges, and gives any maximum of the density on a bond between two like atoms of a non-metal or metalloid to those atoms.", "Electrons between the atoms, as in an electride, count as an atom's unless the density has a maximum there.", "The values leave out spin–orbit coupling."], "structure": {"cell": {"a": 3.728, "c": 18.734}, "sites": [["La", "2g", 0, 0, 0.1944], ["La", "2g", 0, 0, 0.3982], ["Y", "1a", 0, 0, 0], ["Au", "1d", 0.5, 0.5, 0.5], ["Au", "2h", 0.5, 0.5, 0.0869], ["Au", "2h", 0.5, 0.5, 0.2967]], "relaxed_in": "r²SCAN", "starting_structure": "a calculated one from the Alexandria database"}, "values": {"mean_charges_e": {"La": 1.48, "Y": 1.75, "Au": -1.54}, "charges_of_unlike_sites_e": {"Au1": -1.49, "Au2": -1.6, "Au3": -1.49}, "mean_basin_volumes_Å3": {"La": 22.7, "Y": 15.8, "Au": 30.8}}, "ground_state": {"method": "r²SCAN", "program": "our DFT code", "energy_above_hull_meV_per_atom": 65, "magnetic_order": "none"}, "run_times": {"this_property": ["Our DFT code, r²SCAN single point with Bader charges (10 atoms, 507 k-points): 43 s on 4 vCPUs (AMD EPYC)."]}}